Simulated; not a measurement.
{"formula": "WO3", "space_group": "P2_1/c", "property": "dielectric response", "method": {"name": "r²SCAN perturbation theory, at 0 K", "program": "dft", "known_error": "In our tests against measurements, in r²SCAN, electronic permittivities over 5, in transition metals' compounds, were typically 16% too high (12 crystals), and static ones from 20 to 40 were 16% off (20, mostly measured at room temperature)."}, "notes": ["The indices and the reflectance, at normal incidence, hold well below the gap and above the vibrations, and the polarisability is by Clausius and Mossotti's relation. A single permittivity is a mean over directions, and the single index and the reflectance follow from the mean electronic permittivity. The principal indices are listed lowest first, and the birefringence is their spread.", "Tensors have x along a and y in the plane of a and b, and a Born tensor is that of the atom at its site's listed position, with a row for each direction of the field. An element's sites are numbered in the structure's order.", "The listed frequencies are harmonic, at Γ and transverse, with each degenerate set given once. Stability away from Γ wasn't calculated.", "The values leave out spin–orbit coupling.", "The remaining notes are on the crystal's structure and ground state.", "The gap in r²SCAN is typically 20 to 30% too narrow, by our tests."], "structure": {"cell": {"a": 5.285, "b": 5.193, "c": 7.741, "beta": 91.37}, "sites": [["W", "4e", 0.2458, 0.2351, 0.2139], ["O", "4e", 0.0394, 0.5371, 0.2827], ["O", "4e", 0.2482, 0.1848, 0.4941], ["O", "4e", 0.4688, 0.5314, 0.7173]], "relaxed_in": "r²SCAN", "starting_structure": "a calculated one from the Materials Project"}, "values": {"static_permittivity": 35.5, "electronic_permittivity": 5.35, "ionic_permittivity": 30.1, "refractive_index": 2.31, "principal_refractive_indices": [2.14, 2.349, 2.442], "birefringence": 0.302, "reflectance_below_the_gap": 0.157, "electronic_polarisability_Å3_per_formula_unit": 7.51, "static_permittivity_tensor": [[59.4, 0, -0.7], [0, 36.7, 0], [-0.7, 0, 10.3]], "electronic_permittivity_tensor": [[5.96, 0, -0.06], [0, 5.52, 0], [-0.06, 0, 4.58]], "born_charges_e": [{"site": "W", "mean": 8.55, "tensor": [[9.86, -0.92, -0.11], [0.81, 8.82, 0.88], [-0.13, -0.87, 6.97]]}, {"site": "O1", "mean": -3.08, "tensor": [[-4.44, 2.77, 0.68], [2.69, -3.78, -0.6], [0.3, -0.3, -1.04]]}, {"site": "O2", "mean": -2.39, "tensor": [[-1.07, -0.01, 0.14], [0.03, -1.17, -0.29], [0.12, -0.49, -4.93]]}, {"site": "O3", "mean": -3.08, "tensor": [[-4.35, -2.93, -0.71], [-2.71, -3.87, -0.56], [-0.3, -0.28, -1.0]]}], "infrared_active_frequencies_cm-1": [128, 177, 186, 219, 241, 260, 269, 279, 302, 326, 346, 346, 370, 373, 464, 626, 665, 733, 797, 1022, 1038], "permittivity_that_each_adds": [1.27, 14.8, 5.04, 0.45, 0.85, 0.34, 1.26, 0.27, 0.22, 0.52, 0.35, 0.04, 0.1, 0.75, 0.01, 1.75, 1.33, 0.05, 0.76, 0.0, 0.0], "other_optical_frequencies_cm-1": [57, 61, 80, 88, 144, 168, 179, 194, 201, 259, 270, 299, 317, 374, 420, 427, 430, 462, 614, 648, 719, 806, 867, 1071], "highest_polar_longitudinal_frequency_cm-1": 1039}, "measured": ["Measured on WO3 (phase not stated): electronic permittivity 5 (298 K, evaporated film).", "Measured on WO3 (amorphous): refractive index 2.5 (film, at 500 nm, effective index, CVD at 200 C on Si(111), as-deposited, possibly off-stoichiometric, ellipsometry).", "Measured on WO3 (phase not stated): refractive index 2 (at 2000 nm, probably evaporated film).", "Measured on WO3 (phase not stated): refractive index 2 (at 2000 nm, thin-film databook value).", "Measured on WO3 (monoclinic, P21/c): static permittivity 1000 (298 K, approximate value)."], "ground_state": {"method": "r²SCAN", "program": "dft", "energy_above_hull_meV_per_atom": 0, "magnetic_order": "none"}, "notes_on_the_results": {"notes": ["Of the 30.1 that the ions add to the mean permittivity, 14.8 comes from the vibration at 177 cm⁻¹ (kinetic energy 70% O and 30% W) and 5.04 from that at 186 cm⁻¹ (63% W and 37% O). The lowest vibration that adds 0.1 or more is at 128 cm⁻¹ (92% O), and adds 1.27. The polar vibrations' mean frequency, weighted by what each adds and taken over inverse squares, is 198 cm⁻¹.", "The lowest optical vibration's kinetic energy is 73% W and 27% O, and the highest one's 99% O.", "The structure's symmetry forbids piezoelectricity."]}, "run_times": {"this_property": ["r²SCAN DFPT Γ-point phonons, permittivity and Born charges with their ground state (16 atoms, 72 k-points, 288-point k-mesh for the field's response in a reduced basis): 8.7 min on 16 vCPUs (AMD EPYC)."]}}